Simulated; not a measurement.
{"formula": "NaFeMo2O8", "space_group": "C2/c", "property": "orbital make-up of the electronic states", "method": {"name": "r²SCAN+U (U = 2.5 eV on Fe and 2.7 eV on Mo), with Löwdin's projections of the states", "program": "our DFT code", "known_error": "In our tests on eleven compounds of Cr to Ni, VASP's U, which acts on other orbitals than our DFT code's, gave the d states 1 to 9 points more of the valence edge, in one made the lowest empty state another band's, and moved the d states' centre up by up to 0.4 eV and the anion's p down by up to 0.6 in the five where those were compared, while another choice of orbitals often changes a share by 10 to 60% of itself."}, "notes": ["Our DFT code projects the states on free atoms' orbitals, made orthogonal by Löwdin's method, and our own script averages over energy, so counts and shares are approximate.", "A shell's centre is the mean energy of the middle 80% of its filled states, over all its element's atoms, and its marks are the means around their 10% and 90% points. Its count includes its share of the bonds, so a formally empty shell has one too.", "What a shell has below the lowest energy that is counted, as in the 2s bands of N, O and F, is left out, so its count can be short.", "Energies are from the valence-band top, and states are counted down to −12 eV. A shell may have gaps between its marks, so its centre is a mean and needn't be a level. Weight in a distant band can pull a mark far out, and the centre too.", "The U lowers the filled states of the shell that it acts on and raises the empty ones, so these figures depend on its size.", "The shares of the highest filled and the lowest empty state are means over any states that are degenerate with them. Those within 0.3 eV can differ, since a flatter band nearby can outweigh that state.", "The rest of the states lies in shells that aren't named, such as most elements' outer s, or in no orbital, as between the atoms. Most metals' empty p shells aren't projected on, so their neighbours' counts and shares take in part of that weight.", "The remaining notes are on the crystal's structure and ground state.", "In our tests on oxides, the gap in r²SCAN with a U missed measured ones by 0.5 eV on average, and was about as often too wide as too narrow.", "r²SCAN+U can choose the wrong magnetic order, or give one to a crystal that really has none."], "structure": {"cell": {"a": 9.894, "b": 5.265, "c": 13.617, "beta": 91.03}, "sites": [["Na", "4e", 0, 0.0755, 0.25], ["Fe", "4a", 0, 0, 0], ["Mo", "8f", 0.1778, 0.4644, 0.6194], ["O", "8f", 0.0792, 0.1773, 0.6182], ["O", "8f", 0.103, 0.317, 0.0369], ["O", "8f", 0.1512, 0.1002, 0.4148], ["O", "8f", 0.1723, 0.3976, 0.2339]], "relaxed_in": "r²SCAN+U (U = 2.5 eV on Fe and 2.7 eV on Mo)", "starting_structure": "a calculated one from the Materials Project"}, "values": {"filled_shells": {"Fe 3d": {"electrons_per_atom": 5.6, "centre_eV": -5.49, "lower_mark_eV": -6.6, "upper_mark_eV": -1.6}, "Mo 4d": {"electrons_per_atom": 3.4, "centre_eV": -3.63, "lower_mark_eV": -4.8, "upper_mark_eV": -2.3}, "O 2p": {"electrons_per_atom": 4.8, "centre_eV": -2.07, "lower_mark_eV": -4.5, "upper_mark_eV": -0.5}}, "shares_within_0.3_eV_of_the_valence_band_top_percent": {"O 2p": 83, "Fe 3d": 12, "Mo 4d": 2, "the rest": 4}, "shares_within_0.3_eV_of_the_conduction_band_bottom_percent": {"Fe 3d": 82, "Mo 4d": 9, "O 2p": 8, "the rest": 1}, "shares_of_the_highest_filled_state_percent": {"O 2p": 82, "Fe 3d": 13, "Mo 4d": 1, "the rest": 4}, "shares_of_the_lowest_empty_state_percent": {"Fe 3d": 77, "Mo 4d": 15, "O 2p": 6, "the rest": 2}}, "ground_state": {"method": "r²SCAN+U", "program": "our DFT code", "energy_above_hull_meV_per_atom": 2, "magnetic_order": "antiferromagnetic"}, "run_times": {"this_property": ["Our DFT code, r²SCAN+U single point with density of states (96 atoms, 3×3×3 k-mesh, 7×7×7 k-mesh for the density of states, spin-polarised): 21 min on 16 vCPUs (AMD EPYC)."]}}